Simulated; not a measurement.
{"subject": "A step of wet etching: the Si–N bond of Si(OSiH₃)₂(NH₂)–NHSiH₃, attacked in water by H₂F₃⁻, with 3 further water molecules", "context": "The cluster is a free molecule that stands for one site of silicon oxynitride, with no lattice to hold it. The etchant is met in concentrated HF. Clusters and etchants are crossed systematically, so this needn't be a workable etch, and one step's rate isn't a film's etch rate.", "cluster_smiles": "N[Si:1](O[SiH3])(O[SiH3])[NH:2][SiH3]", "etchant_smiles": "[F-:3].F.F", "numbered_atoms": "1 is the centre, 2 leaves it, and 3 or an atom like it attacks. Protons on N, O, S and halogens are free to move, so the names are of the starting forms.", "total_charge": -1, "method": {"search": "A learned potential (OrbMol-v2), with a correction for the solvent that we fitted to DFT, searched at random for the complexes, intermediates and saddles, with protons passing directly or by way of the other molecules. It kept only paths on which the named etchant breaks the named bond, though a water may bind the centre too, and which leave the cluster's other bonds whole. So an attack by another of the molecules, on another bond or on a capping group may be faster. Most of that search ran on a quicker network that we taught to copy the potential, which then refined the lowest. All structures are closed shells, so no path by way of radicals, or of the solid's own electrons and holes, was searched.", "structures_and_vibrations": "B3LYP-D4 in PySCF, in a C-PCM continuum of water with SMD's radii (but at least 2 Å for metals), then converged the lowest candidates, followed each saddle downhill to both its ends by relaxations in short steps, and gave the vibrations, by differences of its forces. Its basis is def2-SVP on H to F, and def2-TZVP on heavier atoms without the main groups' f functions, with diffuse functions on N, chalcogens and halogens. Every structure, vibration and energy here is from DFT or beyond. ", "energies": "Final energies are single points by PySCF, in the def2-TZVPD basis with density fitting, in SMD's continuum of water at 25 °C, with SMD18's radii for Br and I and at least 2 Å for each metal. Elements past Kr have def2's scalar-relativistic core potentials, and there is no other relativity, no spin–orbit coupling and no counterpoise correction. The second continuum is C-PCM, with 1.2 times the van der Waals radii (1.32 Å for H, and at least 2.4 Å for metals) and no surface tensions. The values in a vacuum are on the same structures. There most ions with two or more negative charges don't bind their last electrons, which only the basis holds in. CCSD(T) is a composite estimate of its basis limit in a vacuum, with ωB97M-V's solvation energy added: Hartree–Fock in quadruple zeta, MP2's correlation extrapolated from triple and quadruple zeta (both by PySCF), and Psi4's DLPNO-CCSD(T) less its local MP2 in triple zeta, with its normal cut-offs, but for a tight one on pairs and looser ones on triples. The bases are jun-cc-pV(n+d)Z for H, B to F and Al to Cl, cc-pwCVnZ for the d block, and aug-cc-pwCVnZ less its highest diffuse shell for the heavier p block, with core potentials from Cu on. The d block's outer cores and the heavier p block's d shells are correlated, and other cores are frozen. On 14 small reactions of ours, the local approximation was 0.014 eV (0.6% of their mean size) from canonical CCSD(T) on average, and at most 0.04 eV (3%), and bound every complex a little too weakly.", "charges_and_bond_orders": "Charges, Wiberg's bond orders (both in intrinsic atomic orbitals) and frontier levels are ωB97M-V's in SMD. Atoms are numbered by their lines in that point's own structure, and angles are in degrees.", "free_energies": "A free energy adds to each method's energy the zero-point and thermal terms of a rigid rotor and harmonic oscillator, with Grimme's free-rotor entropy for soft modes, at 1 mol/L. Each state is the lowest arrangement that was found for it, with no symmetry number or entropy of conformers, so values are for one bond. Changes of conformer and of hydrogen bonds, the moves of protons away from an intermediate's centre or within the reactants' and products' complexes, and a metal's uptake of water are all taken to be fast.", "barriers_and_rates": "The barrier is the largest rise in free energy along the path, from the separate reactants, their complex, or any intermediate that is reached before that rise's top. B3LYP-D4, with estimated thermal terms, judges which minima off the path are so reached. But where such a minimum seemed deep enough to raise the barrier, and its way in lay within about 30 kJ/mol of that top, ωB97M-V at 25 °C settles it for all methods. Every method's barrier is along the path that is lowest by ωB97M-V, which needn't be its own lowest. Rates are Eyring's, with no tunnelling or recrossing. The continuum is that of pure water at 25 °C at every temperature, which is a rough stand-in for a hot or concentrated bath, and its own entropy is counted in the energy. Bringing molecules together costs a gas's entropy here, so a barrier from the separate reactants probably grows too fast with temperature, by roughly 15 kJ/mol in 100 K, and these rates give no reliable activation energy."}, "known_errors": "These calculations missed their check against measurements, in every method. On 31 measured rates of molecules in water, ωB97M-V's barriers are 13 kJ/mol (17%) off on average, which is over a hundredfold in rate. It orders 49 of 53 clearly different pairs of molecules' rates rightly, but its differences are about as far off as the measured ones are large. Against 19 etch rates of Si, Ge and their compounds, each taken as one site's barrier, it's 27 kJ/mol (30%) off, and orders only 16 of 21 clear pairs rightly, so it doesn't predict selectivities. Its 22 activation energies are 30 kJ/mol (51%) too low on average. No molecule tested an oxidation, fluoride's attack on Si, or any bond of Si or Ge but Si–O, and nothing tested HfO₂, ZrO₂, a low-k film or any III–V compound but AlN. For Si–N bonds, ωB97M-V's barriers are 38 kJ/mol (40%) too low on average against six etch rates of silicon nitride, and they wrongly make it faster than silica in dilute HF. In our own tests, three new searches in place of the one, with an earlier and less thorough way of following them up, moved 102 barriers by 4 kJ/mol (6%) on average, 13 of them by over 10, and by at most 26. Converging and vibrating the structures again in a triple-zeta basis on every atom moved 21 smaller cases' barriers by 1.2 kJ/mol (1.4%) on average, and by at most 4. The forces leave out the grid's response. Adding it, on a finer grid, moved 34 structures' free energies by 0.3 kJ/mol on average (0.4% of a typical barrier), and by at most 3.", "separate_reactants": {"about": "The zero of every level is the cluster alone at 1 mol/L, and the etchant together with its waters at 1 mol/L, each in the continuum.", "cluster": {"centre": "Si2", "centre's_charge": 1.84, "centre's_neighbours": [{"atoms": "Si2–N3", "group": "NH(Si), which leaves", "length_ang": 1.706, "bond_order": 0.78, "charge": -1.2, "hydrogen_bonds_accepted": 0}, {"atoms": "Si2–N1", "group": "NH₂", "length_ang": 1.695, "bond_order": 0.85, "charge": -1.05, "hydrogen_bonds_accepted": 0, "angle_from_the_leaving_atom": 111}, {"atoms": "Si2–O5", "group": "O(Si)", "length_ang": 1.646, "bond_order": 0.68, "charge": -1.02, "hydrogen_bonds_accepted": 0, "angle_from_the_leaving_atom": 103}, {"atoms": "Si2–O7", "group": "O(Si)", "length_ang": 1.642, "bond_order": 0.7, "charge": -1.02, "hydrogen_bonds_accepted": 0, "angle_from_the_leaving_atom": 114}], "highest_filled_eV": -9.885, "lowest_empty_eV": 0.832}, "etchant_with_its_waters": {"molecules": "HF₂⁻ + HF + 3 H₂O", "highest_filled_eV": -11.493}}, "mechanism": "associative: the centre takes a new group, and the bond breaks afterwards", "lowest_path_found": [{"point": "the reactants' complex", "molecules": "Si₄H₁₃N₂O₂⁺ + HF₂⁻ + F⁻ + 3 H₂O", "free_energy_at_25_C_kJ_per_mol": {"ωB97M-V": 16.1, "PBE0-D3(BJ)": 18.8, "r²SCAN-D4": 11.1, "LC-ωPBE-D3(BJ)": 16.8, "ωB97M-V in C-PCM": 38.1}, "energy_without_thermal_terms_by_ωB97M-V_kJ_per_mol": -54.5, "centre": "Si2", "centre's_charge": 1.88, "centre's_neighbours": [{"atoms": "Si2–N7", "group": "NH(Si), which leaves", "length_ang": 1.685, "bond_order": 0.83, "charge": -1.2, "hydrogen_bonds_accepted": 0}, {"atoms": "Si2–N1", "group": "NH₃", "length_ang": 1.803, "bond_order": 0.58, "charge": -0.82, "hydrogen_bonds_accepted": 0, "angle_from_the_leaving_atom": 111}, {"atoms": "Si2–O3", "group": "O(Si)", "length_ang": 1.61, "bond_order": 0.77, "charge": -1.0, "hydrogen_bonds_accepted": 0, "angle_from_the_leaving_atom": 110}, {"atoms": "Si2–O5", "group": "O(Si)", "length_ang": 1.608, "bond_order": 0.77, "charge": -1.0, "hydrogen_bonds_accepted": 0, "angle_from_the_leaving_atom": 115}]}, {"point": "saddle 1", "what": "Between the two ends of its descents, Si2–F9 forms.", "unstable_mode_per_cm": "76i", "that_mode_mostly_changes": ["Si2–F9"], "free_energy_at_25_C_kJ_per_mol": {"ωB97M-V": 22.1, "PBE0-D3(BJ)": 32.3, "r²SCAN-D4": 17.7, "LC-ωPBE-D3(BJ)": 29.5, "ωB97M-V in C-PCM": 43.9}, "energy_without_thermal_terms_by_ωB97M-V_kJ_per_mol": -57.8, "centre": "Si2", "centre's_charge": 1.86, "centre's_neighbours": [{"atoms": "Si2–N7", "group": "NH(Si), which leaves", "length_ang": 1.686, "bond_order": 0.84, "charge": -1.18, "hydrogen_bonds_accepted": 0}, {"atoms": "Si2–N1", "group": "NH₃", "length_ang": 1.823, "bond_order": 0.57, "charge": -0.79, "hydrogen_bonds_accepted": 0, "angle_from_the_leaving_atom": 116}, {"atoms": "Si2–O3", "group": "O(Si)", "length_ang": 1.616, "bond_order": 0.76, "charge": -1.0, "hydrogen_bonds_accepted": 0, "angle_from_the_leaving_atom": 122}, {"atoms": "Si2–O5", "group": "O(Si)", "length_ang": 1.642, "bond_order": 0.69, "charge": -1.02, "hydrogen_bonds_accepted": 0, "angle_from_the_leaving_atom": 102}, {"atoms": "Si2–F9", "group": "F", "length_ang": 2.505, "bond_order": 0.12, "charge": -0.66, "hydrogen_bonds_accepted": 3, "angle_from_the_leaving_atom": 78}]}, {"point": "intermediate 1", "what": "an adduct", "molecules": "Si₄H₁₃N₂O₂F + HF₂⁻ + 3 H₂O", "free_energy_at_25_C_kJ_per_mol": {"ωB97M-V": -34.7, "PBE0-D3(BJ)": -25.1, "r²SCAN-D4": -37.5, "LC-ωPBE-D3(BJ)": -27.4, "ωB97M-V in C-PCM": -20.0}, "energy_without_thermal_terms_by_ωB97M-V_kJ_per_mol": -119.5, "centre": "Si2", "centre's_charge": 1.83, "centre's_neighbours": [{"atoms": "Si2–N7", "group": "NH(Si), which leaves", "length_ang": 1.734, "bond_order": 0.76, "charge": -1.17, "hydrogen_bonds_accepted": 1}, {"atoms": "Si2–N1", "group": "NH₃", "length_ang": 1.934, "bond_order": 0.47, "charge": -0.77, "hydrogen_bonds_accepted": 0, "angle_from_the_leaving_atom": 91}, {"atoms": "Si2–O3", "group": "O(Si)", "length_ang": 1.662, "bond_order": 0.69, "charge": -1.01, "hydrogen_bonds_accepted": 0, "angle_from_the_leaving_atom": 123}, {"atoms": "Si2–O5", "group": "O(Si)", "length_ang": 1.678, "bond_order": 0.66, "charge": -1.0, "hydrogen_bonds_accepted": 1, "angle_from_the_leaving_atom": 120}, {"atoms": "Si2–F11", "group": "F", "length_ang": 1.744, "bond_order": 0.46, "charge": -0.61, "hydrogen_bonds_accepted": 0, "angle_from_the_leaving_atom": 89}]}, {"point": "saddle 2", "what": "Between the two ends of its descents, H23 moves from F10 to N7.", "unstable_mode_per_cm": "421i", "that_mode_mostly_changes": ["N7–H23", "F10–H23"], "free_energy_at_25_C_kJ_per_mol": {"ωB97M-V": -19.1, "PBE0-D3(BJ)": -12.9, "r²SCAN-D4": -28.5, "LC-ωPBE-D3(BJ)": -15.9, "ωB97M-V in C-PCM": 2.3}, "energy_without_thermal_terms_by_ωB97M-V_kJ_per_mol": -93.9, "note": "By ωB97M-V, with the thermal terms, it lies under a neighbouring minimum, and so is no barrier from that side.", "centre": "Si2", "centre's_charge": 1.86, "centre's_neighbours": [{"atoms": "Si2–N7", "group": "NH(Si), which leaves", "length_ang": 1.784, "bond_order": 0.64, "charge": -1.09, "hydrogen_bonds_accepted": 1}, {"atoms": "Si2–N1", "group": "NH₃", "length_ang": 1.945, "bond_order": 0.46, "charge": -0.77, "hydrogen_bonds_accepted": 0, "angle_from_the_leaving_atom": 90}, {"atoms": "Si2–O3", "group": "O(Si)", "length_ang": 1.654, "bond_order": 0.71, "charge": -1.01, "hydrogen_bonds_accepted": 0, "angle_from_the_leaving_atom": 118}, {"atoms": "Si2–O5", "group": "O(Si)", "length_ang": 1.653, "bond_order": 0.71, "charge": -1.01, "hydrogen_bonds_accepted": 0, "angle_from_the_leaving_atom": 120}, {"atoms": "Si2–F9", "group": "F", "length_ang": 1.73, "bond_order": 0.47, "charge": -0.61, "hydrogen_bonds_accepted": 0, "angle_from_the_leaving_atom": 91}], "other_changing_bonds": [{"atoms": "N7–H23", "length_ang": 1.301, "bond_order": 0.41}, {"atoms": "F10–H23", "length_ang": 1.142, "bond_order": 0.41}]}, {"point": "intermediate 2", "what": "an adduct", "molecules": "Si₄H₁₄N₂O₂F⁺ + 2 F⁻ + 3 H₂O", "free_energy_at_25_C_kJ_per_mol": {"ωB97M-V": -7.6, "PBE0-D3(BJ)": -0.1, "r²SCAN-D4": -14.5, "LC-ωPBE-D3(BJ)": -4.8, "ωB97M-V in C-PCM": 14.2}, "energy_without_thermal_terms_by_ωB97M-V_kJ_per_mol": -99.8, "centre": "Si2", "centre's_charge": 1.87, "centre's_neighbours": [{"atoms": "Si2–N7", "group": "NH₂(Si), which leaves", "length_ang": 1.827, "bond_order": 0.58, "charge": -1.0, "hydrogen_bonds_accepted": 0}, {"atoms": "Si2–N1", "group": "NH₃", "length_ang": 1.926, "bond_order": 0.48, "charge": -0.78, "hydrogen_bonds_accepted": 0, "angle_from_the_leaving_atom": 89}, {"atoms": "Si2–O3", "group": "O(Si)", "length_ang": 1.646, "bond_order": 0.72, "charge": -1.01, "hydrogen_bonds_accepted": 0, "angle_from_the_leaving_atom": 117}, {"atoms": "Si2–O5", "group": "O(Si)", "length_ang": 1.647, "bond_order": 0.72, "charge": -1.01, "hydrogen_bonds_accepted": 0, "angle_from_the_leaving_atom": 119}, {"atoms": "Si2–F9", "group": "F", "length_ang": 1.723, "bond_order": 0.48, "charge": -0.61, "hydrogen_bonds_accepted": 0, "angle_from_the_leaving_atom": 89}]}, {"point": "saddle 3", "what": "Between the two ends of its descents, Si2–F11 forms.", "unstable_mode_per_cm": "66i", "that_mode_mostly_changes": ["Si2–F11"], "free_energy_at_25_C_kJ_per_mol": {"ωB97M-V": 15.0, "PBE0-D3(BJ)": 26.8, "r²SCAN-D4": 11.7, "LC-ωPBE-D3(BJ)": 18.7, "ωB97M-V in C-PCM": 42.7}, "energy_without_thermal_terms_by_ωB97M-V_kJ_per_mol": -80.7, "centre": "Si2", "centre's_charge": 1.86, "centre's_neighbours": [{"atoms": "Si2–N7", "group": "NH₂(Si), which leaves", "length_ang": 1.899, "bond_order": 0.5, "charge": -0.96, "hydrogen_bonds_accepted": 0}, {"atoms": "Si2–N1", "group": "NH₃", "length_ang": 1.884, "bond_order": 0.53, "charge": -0.77, "hydrogen_bonds_accepted": 0, "angle_from_the_leaving_atom": 87}, {"atoms": "Si2–O3", "group": "O(Si)", "length_ang": 1.673, "bond_order": 0.68, "charge": -1.0, "hydrogen_bonds_accepted": 0, "angle_from_the_leaving_atom": 86}, {"atoms": "Si2–O5", "group": "O(Si)", "length_ang": 1.649, "bond_order": 0.68, "charge": -1.01, "hydrogen_bonds_accepted": 1, "angle_from_the_leaving_atom": 100}, {"atoms": "Si2–F9", "group": "F", "length_ang": 1.681, "bond_order": 0.55, "charge": -0.61, "hydrogen_bonds_accepted": 0, "angle_from_the_leaving_atom": 158}, {"atoms": "Si2–F11", "group": "F", "length_ang": 2.871, "bond_order": 0.05, "charge": -0.72, "hydrogen_bonds_accepted": 3, "angle_from_the_leaving_atom": 65}]}, {"point": "intermediate 3", "what": "an adduct", "molecules": "Si₄H₁₄N₂O₂F₂ + F⁻ + 3 H₂O", "free_energy_at_25_C_kJ_per_mol": {"ωB97M-V": -66.3, "PBE0-D3(BJ)": -48.8, "r²SCAN-D4": -67.4, "LC-ωPBE-D3(BJ)": -58.2, "ωB97M-V in C-PCM": -44.9}, "energy_without_thermal_terms_by_ωB97M-V_kJ_per_mol": -168.8, "centre": "Si2", "centre's_charge": 1.85, "centre's_neighbours": [{"atoms": "Si2–N7", "group": "NH₂(Si), which leaves", "length_ang": 1.975, "bond_order": 0.43, "charge": -0.94, "hydrogen_bonds_accepted": 0}, {"atoms": "Si2–N1", "group": "NH₃", "length_ang": 1.949, "bond_order": 0.47, "charge": -0.76, "hydrogen_bonds_accepted": 0, "angle_from_the_leaving_atom": 88}, {"atoms": "Si2–O3", "group": "O(Si)", "length_ang": 1.735, "bond_order": 0.56, "charge": -1.02, "hydrogen_bonds_accepted": 1, "angle_from_the_leaving_atom": 90}, {"atoms": "Si2–O5", "group": "O(Si)", "length_ang": 1.719, "bond_order": 0.58, "charge": -1.01, "hydrogen_bonds_accepted": 0, "angle_from_the_leaving_atom": 90}, {"atoms": "Si2–F9", "group": "F", "length_ang": 1.696, "bond_order": 0.52, "charge": -0.64, "hydrogen_bonds_accepted": 0, "angle_from_the_leaving_atom": 174}, {"atoms": "Si2–F11", "group": "F", "length_ang": 1.738, "bond_order": 0.47, "charge": -0.61, "hydrogen_bonds_accepted": 1, "angle_from_the_leaving_atom": 86}]}, {"point": "saddle 4", "what": "Between the two ends of its descents, Si2–N7 breaks.", "unstable_mode_per_cm": "81i", "that_mode_mostly_changes": ["Si2–N7"], "free_energy_at_25_C_kJ_per_mol": {"ωB97M-V": -43.5, "PBE0-D3(BJ)": -20.5, "r²SCAN-D4": -44.5, "LC-ωPBE-D3(BJ)": -27.7, "ωB97M-V in C-PCM": -20.0}, "energy_without_thermal_terms_by_ωB97M-V_kJ_per_mol": -135.1, "centre": "Si2", "centre's_charge": 1.92, "centre's_neighbours": [{"atoms": "Si2–N7", "group": "NH₂(Si), which leaves", "length_ang": 2.877, "bond_order": 0.09, "charge": -1.0, "hydrogen_bonds_accepted": 0}, {"atoms": "Si2–N1", "group": "NH₃", "length_ang": 1.909, "bond_order": 0.48, "charge": -0.77, "hydrogen_bonds_accepted": 0, "angle_from_the_leaving_atom": 88}, {"atoms": "Si2–O3", "group": "O(Si)", "length_ang": 1.684, "bond_order": 0.65, "charge": -1.0, "hydrogen_bonds_accepted": 1, "angle_from_the_leaving_atom": 77}, {"atoms": "Si2–O5", "group": "O(Si)", "length_ang": 1.684, "bond_order": 0.66, "charge": -1.01, "hydrogen_bonds_accepted": 1, "angle_from_the_leaving_atom": 74}, {"atoms": "Si2–F9", "group": "F", "length_ang": 1.694, "bond_order": 0.52, "charge": -0.6, "hydrogen_bonds_accepted": 0, "angle_from_the_leaving_atom": 87}, {"atoms": "Si2–F11", "group": "F", "length_ang": 1.646, "bond_order": 0.57, "charge": -0.61, "hydrogen_bonds_accepted": 0, "angle_from_the_leaving_atom": 178}]}, {"point": "the products' complex", "molecules": "Si₃H₉NO₂F₃⁻ + SiH₅N + 3 H₂O", "free_energy_at_25_C_kJ_per_mol": {"ωB97M-V": -107.3, "PBE0-D3(BJ)": -82.2, "r²SCAN-D4": -108.9, "LC-ωPBE-D3(BJ)": -89.8, "ωB97M-V in C-PCM": -91.0}, "energy_without_thermal_terms_by_ωB97M-V_kJ_per_mol": -189.5, "centre": "Si2", "centre's_charge": 1.9, "centre's_neighbours": [{"atoms": "Si2–N7", "group": "NH₂(Si), which leaves", "length_ang": 3.957, "bond_order": 0, "charge": -1.0, "hydrogen_bonds_accepted": 1}, {"atoms": "Si2–N1", "group": "NH₃", "length_ang": 1.967, "bond_order": 0.43, "charge": -0.75, "hydrogen_bonds_accepted": 0}, {"atoms": "Si2–O3", "group": "O(Si)", "length_ang": 1.754, "bond_order": 0.54, "charge": -1.01, "hydrogen_bonds_accepted": 1}, {"atoms": "Si2–O5", "group": "O(Si)", "length_ang": 1.723, "bond_order": 0.58, "charge": -1.01, "hydrogen_bonds_accepted": 1}, {"atoms": "Si2–F9", "group": "F", "length_ang": 1.73, "bond_order": 0.48, "charge": -0.62, "hydrogen_bonds_accepted": 1}, {"atoms": "Si2–F10", "group": "F", "length_ang": 1.708, "bond_order": 0.49, "charge": -0.64, "hydrogen_bonds_accepted": 0}, {"atoms": "Si2–F11", "group": "F", "length_ang": 1.711, "bond_order": 0.49, "charge": -0.62, "hydrogen_bonds_accepted": 0}], "imaginary_modes_counted_as_real_per_cm": ["7i"]}], "another_path": {"mechanism": "associative: the centre takes a new group, and the bond breaks afterwards", "points": ["the reactants' complex", "saddle 1", "intermediate 1", "saddle 2", "intermediate 2", {"point": "saddle 5", "what": "Between the two ends of its descents, Si2–N7 breaks.", "unstable_mode_per_cm": "63i", "that_mode_mostly_changes": ["Si2–N7"], "free_energy_at_25_C_kJ_per_mol": {"ωB97M-V": 15.4, "PBE0-D3(BJ)": 25.7, "r²SCAN-D4": 11.3, "LC-ωPBE-D3(BJ)": 21.5, "ωB97M-V in C-PCM": 41.2}, "energy_without_thermal_terms_by_ωB97M-V_kJ_per_mol": -66.3, "centre": "Si2", "centre's_charge": 1.96, "centre's_neighbours": [{"atoms": "Si2–N7", "group": "NH₂(Si), which leaves", "length_ang": 2.613, "bond_order": 0.14, "charge": -1.0, "hydrogen_bonds_accepted": 0}, {"atoms": "Si2–N1", "group": "NH₃", "length_ang": 1.783, "bond_order": 0.63, "charge": -0.84, "hydrogen_bonds_accepted": 0, "angle_from_the_leaving_atom": 76}, {"atoms": "Si2–O3", "group": "O(Si)", "length_ang": 1.606, "bond_order": 0.76, "charge": -1.0, "hydrogen_bonds_accepted": 0, "angle_from_the_leaving_atom": 79}, {"atoms": "Si2–O5", "group": "O(Si)", "length_ang": 1.599, "bond_order": 0.78, "charge": -1.0, "hydrogen_bonds_accepted": 0, "angle_from_the_leaving_atom": 83}, {"atoms": "Si2–F9", "group": "F", "length_ang": 1.632, "bond_order": 0.6, "charge": -0.6, "hydrogen_bonds_accepted": 0, "angle_from_the_leaving_atom": 173}]}, "the products' complex"]}, "a_third_path": {"mechanism": "associative: the centre takes a new group, and the bond breaks afterwards", "points": ["the reactants' complex", "saddle 1", "intermediate 1", "saddle 2", "intermediate 2", {"point": "saddle 6", "what": "Between the two ends of its descents, H15 moves from N1 to O14 and H33 moves from O14 to F10.", "unstable_mode_per_cm": "619i", "that_mode_mostly_changes": ["N1–H15", "O14–H15", "F10–H33"], "free_energy_at_25_C_kJ_per_mol": {"ωB97M-V": 16.1, "PBE0-D3(BJ)": 17.5, "r²SCAN-D4": 0.8, "LC-ωPBE-D3(BJ)": 16.2, "ωB97M-V in C-PCM": 36.1}, "energy_without_thermal_terms_by_ωB97M-V_kJ_per_mol": -62.2, "centre": "Si2", "centre's_charge": 1.85, "centre's_neighbours": [{"atoms": "Si2–N7", "group": "NH₂(Si), which leaves", "length_ang": 1.963, "bond_order": 0.44, "charge": -0.96, "hydrogen_bonds_accepted": 0}, {"atoms": "Si2–N1", "group": "NH₂", "length_ang": 1.77, "bond_order": 0.69, "charge": -0.94, "hydrogen_bonds_accepted": 1, "angle_from_the_leaving_atom": 89}, {"atoms": "Si2–O3", "group": "O(Si)", "length_ang": 1.658, "bond_order": 0.69, "charge": -1.01, "hydrogen_bonds_accepted": 0, "angle_from_the_leaving_atom": 88}, {"atoms": "Si2–O5", "group": "O(Si)", "length_ang": 1.657, "bond_order": 0.69, "charge": -1.0, "hydrogen_bonds_accepted": 0, "angle_from_the_leaving_atom": 87}, {"atoms": "Si2–F11", "group": "F", "length_ang": 1.72, "bond_order": 0.49, "charge": -0.62, "hydrogen_bonds_accepted": 0, "angle_from_the_leaving_atom": 180}], "other_changing_bonds": [{"atoms": "N1–H15", "length_ang": 1.415, "bond_order": 0.33}, {"atoms": "F10–H33", "length_ang": 1.243, "bond_order": 0.32}, {"atoms": "O14–H15", "length_ang": 1.13, "bond_order": 0.52}, {"atoms": "O14–H33", "length_ang": 1.123, "bond_order": 0.51}]}, {"point": "intermediate 4", "what": "an adduct", "molecules": "Si₄H₁₃N₂O₂F + HF₂⁻ + 3 H₂O", "free_energy_at_25_C_kJ_per_mol": {"ωB97M-V": -9.5, "PBE0-D3(BJ)": 0.3, "r²SCAN-D4": -12.4, "LC-ωPBE-D3(BJ)": 0.0, "ωB97M-V in C-PCM": 0.2}, "energy_without_thermal_terms_by_ωB97M-V_kJ_per_mol": -94.0, "centre": "Si2", "centre's_charge": 1.84, "centre's_neighbours": [{"atoms": "Si2–N7", "group": "NH₂(Si), which leaves", "length_ang": 1.982, "bond_order": 0.42, "charge": -0.95, "hydrogen_bonds_accepted": 0}, {"atoms": "Si2–N1", "group": "NH₂", "length_ang": 1.726, "bond_order": 0.79, "charge": -1.01, "hydrogen_bonds_accepted": 1, "angle_from_the_leaving_atom": 90}, {"atoms": "Si2–O3", "group": "O(Si)", "length_ang": 1.668, "bond_order": 0.66, "charge": -1.01, "hydrogen_bonds_accepted": 0, "angle_from_the_leaving_atom": 87}, {"atoms": "Si2–O5", "group": "O(Si)", "length_ang": 1.666, "bond_order": 0.67, "charge": -1.02, "hydrogen_bonds_accepted": 0, "angle_from_the_leaving_atom": 87}, {"atoms": "Si2–F9", "group": "F", "length_ang": 1.725, "bond_order": 0.49, "charge": -0.63, "hydrogen_bonds_accepted": 0, "angle_from_the_leaving_atom": 179}]}, {"point": "saddle 7", "what": "Between the two ends of its descents, Si2–N7 breaks.", "unstable_mode_per_cm": "106i", "that_mode_mostly_changes": ["Si2–N7"], "free_energy_at_25_C_kJ_per_mol": {"ωB97M-V": 7.6, "PBE0-D3(BJ)": 19.0, "r²SCAN-D4": 6.8, "LC-ωPBE-D3(BJ)": 20.7, "ωB97M-V in C-PCM": 22.3}, "energy_without_thermal_terms_by_ωB97M-V_kJ_per_mol": -73.4, "centre": "Si2", "centre's_charge": 1.91, "centre's_neighbours": [{"atoms": "Si2–N7", "group": "NH₂(Si), which leaves", "length_ang": 2.588, "bond_order": 0.15, "charge": -0.99, "hydrogen_bonds_accepted": 0}, {"atoms": "Si2–N1", "group": "NH₂", "length_ang": 1.702, "bond_order": 0.84, "charge": -1.01, "hydrogen_bonds_accepted": 1, "angle_from_the_leaving_atom": 80}, {"atoms": "Si2–O3", "group": "O(Si)", "length_ang": 1.625, "bond_order": 0.71, "charge": -1.01, "hydrogen_bonds_accepted": 0, "angle_from_the_leaving_atom": 81}, {"atoms": "Si2–O5", "group": "O(Si)", "length_ang": 1.644, "bond_order": 0.7, "charge": -1.0, "hydrogen_bonds_accepted": 1, "angle_from_the_leaving_atom": 79}, {"atoms": "Si2–F9", "group": "F", "length_ang": 1.649, "bond_order": 0.57, "charge": -0.61, "hydrogen_bonds_accepted": 0, "angle_from_the_leaving_atom": 178}]}, "the products' complex"]}, "net_reaction": {"about": "That bond's reaction with the neutral reagent, between separate molecules in the continuum with no explicit water, each at 1 mol/L but for water, which is pure. Against eight measured equilibria, ωB97M-V's net reactions are 28 kJ/mol (109%) too favourable for the four in which HF replaces a borate's OH, and 6 (47%) off on average for the rest. Against the NBS tables (Wagman et al., J. Phys. Chem. Ref. Data 11, Suppl. 2, 1982), ωB97M-V in SMD hydrates a lone HF 14 kJ/mol (43%) too weakly, and a water 4 kJ/mol (16%) too strongly, which by itself makes the side with HF too high.", "smiles": "F + N[Si](N[SiH3])(O[SiH3])O[SiH3] >> N[SiH3] + N[Si](F)(O[SiH3])O[SiH3]", "free_energy_at_25_C_kJ_per_mol": {"ωB97M-V": -71.6, "PBE0-D3(BJ)": -66.9, "r²SCAN-D4": -76.5, "LC-ωPBE-D3(BJ)": -64.8, "CCSD(T)": -72.2, "ωB97M-V in C-PCM": -73.5}, "energy_without_thermal_terms_by_ωB97M-V_kJ_per_mol": -61.8}, "starts_in_the_search": 9187, "series": ["Si–NHSiH₃, with NH₂ or OSiH₃ on the centre, in which what changes is the number of OSiH₃ groups on the centre", "Si(OSiH₃)₂(NH₂)–NHSiH₃ with each etchant"], "structures_ang": {"the separate cluster": ["N -2.306 1.366 0.286", "Si -0.895 0.457 0.051", "N -1.250 -1.200 -0.150", "Si -0.404 -2.537 0.558", "O 0.185 0.458 1.293", "Si 1.678 0.960 1.764", "O -0.136 1.143 -1.232", "Si 0.898 0.785 -2.461", "H -2.970 1.105 1.011", "H -2.308 2.371 0.128", "H -2.029 -1.437 -0.765", "H -0.885 -3.776 -0.101", "H -0.645 -2.656 2.021", "H 1.062 -2.414 0.361", "H 2.256 -0.073 2.655", "H 2.553 1.147 0.580", "H 1.569 2.243 2.499", "H 1.756 1.967 -2.706", "H 1.743 -0.380 -2.103", "H 0.127 0.470 -3.688"], "the reactants' complex": ["N 0.316 0.156 -1.536", "Si 0.198 0.761 0.158", "O 1.626 0.432 0.826", "Si 2.525 -0.307 2.001", "O -1.005 -0.119 0.763", "Si -2.448 -0.233 1.558", "N -0.066 2.425 0.181", "Si 1.016 3.700 0.660", "F -2.167 0.658 -2.534", "F -2.842 2.110 -0.866", "F 0.262 -2.486 -1.460", "O -0.316 -3.420 0.943", "O -2.323 -2.066 -2.183", "O 2.862 -2.454 -0.948", "H 1.125 0.527 -2.046", "H -0.550 0.409 -2.070", "H 3.901 -0.470 1.488", "H 1.928 -1.622 2.327", "H 2.531 0.555 3.206", "H -3.489 -0.686 0.613", "H -2.808 1.082 2.136", "H -2.286 -1.227 2.644", "H -1.008 2.707 -0.110", "H 1.286 3.683 2.120", "H 2.318 3.572 -0.039", "H 0.375 4.985 0.299", "H -2.565 1.452 -1.635", "H 0.364 -0.905 -1.554", "H -0.103 -3.045 0.051", "H 0.042 -2.774 1.569", "H -1.395 -2.271 -1.927", "H -2.331 -1.094 -2.310", "H 3.132 -1.553 -1.177", "H 1.894 -2.482 -1.151"], "saddle 1": ["N -1.616 -0.125 0.266", "Si 0.043 0.275 0.908", "O 0.680 -1.080 1.516", "Si 1.457 -2.489 1.135", "O -0.382 1.177 2.213", "Si -0.250 1.220 3.855", "N 0.949 1.363 -0.008", "Si 1.294 3.014 0.409", "F 0.495 -1.038 -1.177", "F -2.626 1.105 -1.949", "F -3.473 -0.883 -2.770", "O -1.629 -2.572 -1.473", "O -0.242 0.603 -3.192", "O 2.896 -0.941 -2.272", "H -2.325 -0.024 1.003", "H -1.688 -1.091 -0.098", "H 0.563 -3.426 0.424", "H 2.687 -2.231 0.356", "H 1.838 -3.091 2.436", "H 1.159 1.004 4.262", "H -1.103 0.169 4.460", "H -0.703 2.555 4.305", "H 1.312 1.028 -0.897", "H 1.996 3.121 1.712", "H 2.169 3.552 -0.660", "H 0.064 3.841 0.490", "H -1.929 0.483 -0.533", "H -3.112 0.041 -2.403", "H -0.771 -2.082 -1.504", "H -2.244 -2.054 -2.030", "H -1.099 0.911 -2.830", "H 0.068 -0.024 -2.500", "H 2.009 -1.012 -1.838", "H 3.513 -1.299 -1.618"], "intermediate 1": ["N -0.162 -1.463 0.597", "Si -0.081 -0.165 -0.835", "O -1.533 -0.759 -1.385", "Si -2.537 -0.374 -2.631", "O -0.151 1.064 0.305", "Si 0.229 2.671 0.138", "N 1.453 -0.780 -1.362", "Si 2.260 -0.348 -2.840", "F 1.712 -1.016 2.733", "F 0.446 0.029 4.330", "F -0.021 1.010 -2.121", "O -2.865 -1.425 1.971", "O 3.188 0.338 0.922", "O -1.587 0.864 2.736", "H 0.543 -1.313 1.339", "H 1.061 -0.470 3.575", "H -3.697 -1.295 -2.549", "H -1.870 -0.560 -3.943", "H -3.025 1.022 -2.522", "H 1.533 2.852 -0.537", "H -0.828 3.399 -0.603", "H 0.312 3.218 1.513", "H 1.783 -1.652 -0.949", "H 2.747 1.053 -2.828", "H 1.429 -0.543 -4.055", "H 3.441 -1.245 -2.948", "H -0.034 -2.417 0.248", "H 2.701 0.101 0.111", "H -1.088 -1.458 1.054", "H -2.509 -0.567 2.314", "H 2.683 -0.123 1.630", "H -3.535 -1.173 1.319", "H -0.899 0.593 3.384", "H -1.098 0.929 1.889"], "saddle 2": ["N 0.646 1.117 1.518", "Si -0.857 0.254 0.635", "O -1.527 0.039 2.132", "Si -2.910 -0.658 2.702", "O -1.060 1.647 -0.232", "Si -2.025 2.126 -1.481", "N 0.231 -1.021 0.026", "Si -0.380 -2.334 -1.002", "F -2.216 -0.494 -0.131", "F 1.340 -2.013 1.962", "F 2.504 -0.171 -1.338", "O 1.131 0.341 -3.521", "O 2.483 2.267 -0.471", "O 3.739 -1.189 0.801", "H 1.320 1.544 0.857", "H 0.307 1.877 2.115", "H -2.875 -0.530 4.178", "H -2.972 -2.094 2.340", "H -4.112 0.037 2.183", "H -1.848 1.232 -2.652", "H -3.452 2.143 -1.082", "H -1.603 3.498 -1.848", "H 0.791 -1.573 1.062", "H -0.989 -1.836 -2.253", "H 0.805 -3.158 -1.343", "H -1.336 -3.156 -0.233", "H 1.636 0.134 -2.693", "H 1.167 0.479 2.128", "H 0.199 0.316 -3.258", "H 1.082 -0.622 -0.434", "H 2.526 1.353 -0.867", "H 1.952 2.785 -1.094", "H 3.330 -0.813 -0.015", "H 2.972 -1.524 1.308"], "intermediate 2": ["N 0.892 1.415 0.658", "Si -0.770 0.502 0.320", "O -0.969 0.326 1.944", "Si -2.061 -0.397 2.951", "O -1.276 1.817 -0.532", "Si -2.598 2.206 -1.444", "N 0.174 -0.801 -0.545", "Si -0.609 -2.366 -0.975", "F -2.225 -0.354 -0.026", "F 2.376 -0.945 0.973", "F 1.308 0.096 -2.691", "O 1.202 -2.319 2.864", "O 1.722 2.542 -1.952", "O 3.578 -0.656 -1.415", "H 1.274 1.864 -0.194", "H 0.761 2.155 1.352", "H -3.400 0.220 2.795", "H -1.580 -0.180 4.334", "H -2.150 -1.850 2.680", "H -2.750 1.262 -2.576", "H -3.830 2.198 -0.619", "H -2.368 3.572 -1.968", "H 1.045 -0.990 0.027", "H 0.494 -3.220 -1.470", "H -1.204 -2.962 0.235", "H -1.593 -2.136 -2.048", "H 0.438 -2.728 2.434", "H 1.609 0.761 1.017", "H 1.653 -1.804 2.142", "H 0.596 -0.394 -1.459", "H 1.586 1.621 -2.312", "H 2.671 2.710 -2.044", "H 2.794 -0.388 -1.949", "H 3.209 -0.779 -0.508"], "saddle 3": ["N 0.891 1.342 1.086", "Si -0.419 0.477 0.046", "O -0.981 -0.087 -1.426", "Si -1.941 0.451 -2.648", "O -1.480 0.019 1.222", "Si -3.118 -0.116 1.395", "N 0.720 -1.043 0.040", "Si -0.014 -2.603 -0.483", "F -0.945 2.031 -0.320", "F 2.249 -0.695 2.307", "F 2.078 0.821 -1.329", "O -0.031 -1.263 3.513", "O 1.480 2.840 -2.823", "O 4.019 0.019 0.377", "H 0.493 2.112 1.631", "H 1.411 0.702 1.727", "H -2.201 -0.704 -3.540", "H -1.267 1.522 -3.421", "H -3.230 0.968 -2.125", "H -3.362 -0.848 2.657", "H -3.736 1.230 1.462", "H -3.694 -0.864 0.253", "H 1.255 -1.138 0.932", "H 0.104 -2.719 -1.947", "H 0.779 -3.664 0.179", "H -1.413 -2.664 -0.024", "H -0.623 -0.866 2.851", "H 1.591 1.732 0.441", "H 0.871 -1.086 3.141", "H 1.434 -0.727 -0.649", "H 0.561 2.700 -3.097", "H 1.697 2.047 -2.255", "H 3.377 0.343 -0.298", "H 3.445 -0.270 1.125"], "intermediate 3": ["N 1.147 1.493 0.656", "Si -0.424 0.918 -0.343", "O -1.271 0.797 1.166", "Si -2.848 1.098 1.500", "O -1.772 0.357 -1.250", "Si -2.199 0.368 -2.821", "N 0.207 -0.943 -0.147", "Si -1.031 -2.244 -0.116", "F -0.787 2.561 -0.554", "F 2.125 -0.847 1.861", "F 0.580 0.980 -1.760", "O -0.020 -0.460 3.353", "O 3.958 -1.277 0.107", "O 3.233 0.213 -2.126", "H 0.874 2.190 1.353", "H 1.633 0.732 1.167", "H -3.321 2.372 0.902", "H -2.964 1.200 2.978", "H -3.753 0.012 1.048", "H -1.349 -0.534 -3.643", "H -3.602 -0.110 -2.920", "H -2.127 1.731 -3.413", "H 0.840 -1.034 0.676", "H -0.350 -3.451 0.412", "H -2.145 -1.882 0.772", "H -1.476 -2.507 -1.498", "H -0.512 0.001 2.641", "H 1.838 1.937 0.046", "H 0.840 -0.663 2.911", "H 0.828 -1.118 -0.947", "H 4.798 -0.960 0.470", "H 3.281 -1.115 0.827", "H 3.467 -0.301 -1.318", "H 2.306 0.486 -1.992"], "saddle 4": ["N -0.873 1.093 1.158", "Si -1.215 0.707 -0.679", "O 0.212 1.523 -1.042", "Si 0.728 2.228 -2.444", "O -2.012 -0.683 -0.160", "Si -2.878 -1.805 -1.011", "N 0.789 -1.350 -0.511", "Si 2.001 -1.432 -1.742", "F -1.407 0.250 -2.300", "F 1.168 -0.473 2.283", "F -2.387 1.862 -0.739", "O 0.814 0.851 4.525", "O 2.467 1.412 0.882", "O -0.995 -2.074 2.300", "H -0.591 2.069 1.284", "H -0.118 0.511 1.576", "H 1.959 2.981 -2.106", "H 1.044 1.239 -3.498", "H -0.298 3.169 -2.959", "H -3.940 -1.172 -1.829", "H -3.506 -2.692 -0.003", "H -1.998 -2.622 -1.881", "H 2.099 0.695 1.451", "H 2.732 -0.145 -1.792", "H 3.017 -2.508 -1.551", "H 1.330 -1.683 -3.041", "H -1.708 0.942 1.730", "H -1.432 -1.674 1.526", "H 1.127 1.748 4.342", "H 0.964 0.355 3.678", "H 1.785 1.516 0.193", "H 1.094 -1.110 0.438", "H -0.154 -1.564 2.368", "H 0.180 -2.166 -0.449"], "the products' complex": ["N 2.100 -2.325 0.586", "Si 0.576 -1.082 0.541", "O -0.100 -2.067 -0.743", "Si -0.198 -1.771 -2.347", "O -0.725 0.048 0.563", "Si -2.223 0.017 1.191", "N -0.280 2.393 -1.146", "Si 1.264 2.625 -1.903", "F 1.407 -0.238 1.803", "F -0.144 -2.095 1.713", "F 1.445 -0.151 -0.600", "O 0.553 2.081 3.012", "O -0.654 3.837 1.196", "O -1.383 -4.307 0.137", "H 2.537 -2.367 1.511", "H 1.813 -3.276 0.343", "H -1.055 -2.832 -2.939", "H -0.815 -0.456 -2.655", "H 1.127 -1.834 -3.019", "H -2.225 -0.003 2.678", "H -3.014 -1.152 0.719", "H -2.927 1.252 0.751", "H 0.781 1.272 2.513", "H 1.220 3.952 -2.572", "H 1.635 1.622 -2.936", "H 2.320 2.651 -0.864", "H 2.831 -2.055 -0.078", "H -0.920 -3.488 -0.168", "H -0.536 3.371 0.318", "H 0.116 2.675 2.361", "H -1.612 3.845 1.344", "H -0.408 1.489 -0.668", "H -1.416 -4.200 1.099", "H -1.091 2.568 -1.742"], "saddle 5": ["N -0.349 1.645 -0.443", "Si 0.043 0.198 -1.407", "O 1.558 -0.323 -1.300", "Si 3.026 -0.591 -2.014", "O -1.142 -0.870 -1.523", "Si -2.317 -1.955 -1.133", "N 0.099 -0.633 1.070", "Si 0.822 -2.213 1.189", "F 0.015 0.889 -2.885", "F -2.426 1.153 1.045", "F 1.335 2.020 1.524", "O 3.684 0.939 1.207", "O -0.900 2.135 3.028", "O -4.217 1.628 -0.782", "H -1.243 1.485 0.132", "H -0.491 2.476 -1.028", "H 3.702 0.702 -2.258", "H 3.826 -1.431 -1.099", "H 2.818 -1.300 -3.299", "H -2.311 -2.217 0.323", "H -2.054 -3.209 -1.873", "H -3.625 -1.389 -1.536", "H -0.864 -0.531 1.398", "H 2.292 -2.034 1.239", "H 0.382 -2.960 2.396", "H 0.462 -3.029 0.003", "H 0.397 1.874 0.287", "H -3.550 1.415 -0.072", "H 2.780 1.337 1.331", "H 3.546 -0.015 1.293", "H -1.529 1.776 2.356", "H 0.651 0.117 1.499", "H -4.386 0.784 -1.225", "H -0.035 2.127 2.555"], "saddle 6": ["N -0.567 -0.607 1.412", "Si 0.418 -0.789 -0.047", "O -0.317 -1.413 -1.397", "Si -0.538 -2.923 -2.013", "O 1.967 -0.214 -0.162", "Si 3.487 -0.781 0.117", "N -0.185 0.988 -0.624", "Si 0.756 1.742 -1.946", "F -0.280 2.247 1.801", "F -3.101 0.877 -0.831", "F 0.945 -2.342 0.469", "O 2.065 1.695 2.783", "O -2.720 2.894 0.994", "O -3.008 -0.871 0.756", "H -1.925 -0.815 1.075", "H -0.152 1.607 0.220", "H 0.758 -3.575 -2.324", "H -1.304 -3.777 -1.072", "H -1.313 -2.770 -3.267", "H 4.424 0.326 -0.187", "H 3.795 -1.935 -0.762", "H 3.653 -1.185 1.534", "H -1.191 0.939 -0.866", "H 1.214 0.708 -2.894", "H -0.142 2.690 -2.646", "H 1.890 2.476 -1.352", "H -0.567 0.348 1.801", "H -1.813 2.681 1.329", "H -0.331 -1.264 2.157", "H 2.059 0.736 2.911", "H -2.895 2.205 0.317", "H 1.165 1.904 2.407", "H -3.103 -0.068 -0.023", "H -3.142 -1.732 0.326"], "intermediate 4": ["N -0.169 1.183 -1.094", "Si 0.225 -0.497 -1.126", "O 1.681 -1.108 -1.665", "Si 2.189 -1.897 -3.015", "O -0.809 -1.605 -0.433", "Si -2.066 -2.510 -0.980", "N 1.072 -0.329 0.659", "Si 2.182 -1.660 1.116", "F -0.507 -0.684 -2.676", "F 1.656 2.510 1.043", "F 0.167 2.706 2.787", "O -2.113 3.717 1.830", "O -2.592 1.318 0.459", "O -1.073 0.278 2.596", "H 0.973 2.610 1.860", "H -0.426 1.621 -1.975", "H 1.351 -3.090 -3.288", "H 2.173 -1.007 -4.203", "H 3.583 -2.334 -2.762", "H -1.633 -3.464 -2.031", "H -3.159 -1.660 -1.514", "H -2.583 -3.280 0.178", "H 0.311 -0.236 1.359", "H 2.249 -1.687 2.597", "H 1.652 -2.946 0.627", "H 3.521 -1.369 0.569", "H 0.360 1.829 -0.509", "H -2.520 2.210 0.868", "H -1.901 4.480 1.271", "H -1.244 3.415 2.193", "H -1.799 1.263 -0.132", "H 1.575 0.570 0.722", "H -0.619 1.129 2.786", "H -1.708 0.522 1.885"], "saddle 7": ["N 0.021 1.572 -1.297", "Si -0.280 -0.087 -1.528", "O 0.909 -1.097 -1.983", "Si 1.565 -2.168 -3.041", "O -1.376 -0.833 -0.556", "Si -2.146 -2.303 -0.518", "N 1.029 -0.179 0.703", "Si 1.748 -1.752 0.924", "F -1.163 0.008 -2.918", "F 2.175 2.577 0.631", "F 0.659 3.328 2.190", "O -1.534 3.106 0.594", "O -2.386 0.725 1.690", "O -0.350 1.213 3.598", "H 1.481 2.937 1.367", "H -0.081 2.144 -2.137", "H 0.712 -2.290 -4.248", "H 2.912 -1.689 -3.429", "H 1.679 -3.488 -2.379", "H -2.222 -2.737 0.894", "H -1.386 -3.286 -1.324", "H -3.512 -2.151 -1.071", "H 0.298 0.049 1.379", "H 0.757 -2.796 0.574", "H 2.935 -1.856 0.045", "H 2.184 -2.001 2.326", "H 0.830 1.879 -0.757", "H -2.023 0.153 0.989", "H -1.105 2.583 -0.125", "H -0.787 3.286 1.210", "H -2.212 1.633 1.340", "H 1.698 0.598 0.722", "H 0.056 1.976 3.132", "H -1.083 0.945 3.002"]}, "run_times": ["search by a learned potential (OrbMol-v2) plus a model of solvation (34 atoms): 1,054 s on 32 vCPUs (Intel Xeon).", "convergence of saddles, with the descents to their ends, by B3LYP-D4 in C-PCM water, in PySCF, 7 runs (34 atoms): 738 to 1,909 s each on 16 vCPUs (AMD EPYC, Intel Xeon).", "relaxation of the lowest candidates by B3LYP-D4 in C-PCM water, in PySCF, 7 runs (34 atoms): 87 to 931 s each on 16 vCPUs (AMD EPYC, Intel Xeon).", "vibrations by B3LYP-D4 in C-PCM water, in PySCF, 13 runs (34 atoms): 1,227 to 2,388 s each on 32 vCPUs (AMD EPYC, Intel Xeon).", "def2-TZVPD single points in PySCF, in four functionals in SMD water, and in ωB97M-V also in C-PCM and a vacuum, 13 runs (34 atoms): 902 to 1,615 s each on 8 vCPUs (AMD EPYC, Intel Xeon).", "search by a learned potential (OrbMol-v2) plus a model of solvation, 3 runs (14 to 20 atoms): 150 to 416 s each on 16 vCPUs (AMD EPYC).", "relaxation of the lowest candidates by B3LYP-D4 in C-PCM water, in PySCF (20 atoms): 224 s on 8 vCPUs (Intel Xeon).", "vibrations by B3LYP-D4 in C-PCM water, in PySCF, 2 runs (15 to 20 atoms): 123 to 406 s each on 16 vCPUs (AMD EPYC).", "relaxation of the lowest candidates by B3LYP-D4 in C-PCM water, in PySCF, 4 runs (2 to 15 atoms): 12 to 225 s each on 4 vCPUs (AMD EPYC).", "vibrations by B3LYP-D4 in C-PCM water, in PySCF, 3 runs (2 to 14 atoms): 7 to 177 s each on 4 vCPUs (AMD EPYC).", "search by a learned potential (OrbMol-v2) plus a model of solvation, 2 runs (2 to 7 atoms): 11 to 22 s each on 4 vCPUs (AMD EPYC).", "def2-TZVPD single points in PySCF, in four functionals in SMD water, and in ωB97M-V also in C-PCM and a vacuum, 5 runs (2 to 20 atoms): 11 to 316 s each on 4 vCPUs (AMD EPYC)."]}